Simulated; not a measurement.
{"formula": "C14H10ClNO2", "space_group": "P-1", "property": "effective masses", "method": {"name": "r²SCAN+rVV10 without spin–orbit coupling or phonons, as the bare bands' conductivity masses, averaged over each edge's carriers at 300 K", "program": "The DFT code and BoltzTraP2 26.3.1"}, "notes": ["A carrier's mass is the harmonic mean over directions.", "The distance to the next band is the least at one k-point, among the states within 0.1 eV of the edge.", "A density-of-states mass gives the effective density of states at 300 K, and can lie under the conductivity mass where a band isn't parabolic.", "Values are capped at 50 mₑ. A heavier mass is only rough, and the interpolation's noise can make it far too light.", "The remaining notes are on the crystal's structure and ground state.", "In a crystal of molecules, the gap in r²SCAN+rVV10 was typically 35 to 45% narrower than by G₀W₀ in our tests."], "structure": {"cell": {"a": 5.725, "b": 8.587, "c": 12.289, "alpha": 76.83, "beta": 84.52, "gamma": 73.78}, "sites": [["C", "2i", 0.0147, 0.3574, 0.1638], ["C", "2i", 0.038, 0.0533, 0.6548], ["C", "2i", 0.0543, 0.1586, 0.5518], ["C", "2i", 0.0979, 0.3038, 0.8472], ["C", "2i", 0.1016, 0.5898, 0.2116], ["C", "2i", 0.1595, 0.4193, 0.2179], ["C", "2i", 0.154, 0.7295, 0.4965], ["C", "2i", 0.1795, 0.7838, 0.9117], ["C", "2i", 0.1874, 0.5322, 0.892], ["C", "2i", 0.1863, 0.9429, 0.2897], ["C", "2i", 0.2074, 0.0459, 0.1741], ["C", "2i", 0.2503, 0.3635, 0.8999], ["C", "2i", 0.3793, 0.7256, 0.4417], ["C", "2i", 0.3952, 0.8326, 0.3394], ["H", "2i", 0.1353, 0.1714, 0.853], ["H", "2i", 0.1413, 0.6469, 0.5769], ["H", "2i", 0.2019, 0.9675, 0.6921], ["H", "2i", 0.2299, 0.152, 0.5089], ["H", "2i", 0.1934, 0.9771, 0.1111], ["H", "2i", 0.2146, 0.6381, 0.2539], ["H", "2i", 0.3837, 0.0738, 0.1593], ["H", "2i", 0.4076, 0.2823, 0.9452], ["H", "2i", 0.4286, 0.1714, 0.7027], ["H", "2i", 0.4565, 0.36, 0.5211], ["O", "2i", 0.2438, 0.8915, 0.9396], ["O", "2i", 0.3048, 0.6197, 0.9378], ["N", "2i", 0.0174, 0.2013, 0.149], ["Cl", "2i", 0.4044, 0.291, 0.2956]], "relaxed_in": "r²SCAN+rVV10", "starting_structure": "a measured one from the Crystallography Open Database"}, "values": {"electron_mass_mₑ": 6.8, "electron_masses_by_direction_mₑ": {"at 18° from b": 4.2, "at 12° from [1−11]": 6.7, "at 12° from the normal to the bc plane": 18}, "electron_density_of_states_mass_mₑ": 6.4, "effective_density_of_conduction_states_at_300_K_per_cm3": 4e+20, "conduction_bottom_at": "Γ", "distance_to_the_next_conduction_band_eV": 0.04, "hole_mass_mₑ": 11, "hole_masses_by_direction_mₑ": {"along b": 4.4, "at 25° from the normal to the bc plane": 42, "at 5° from [10−1]": "over 50"}, "hole_density_of_states_mass_mₑ": 9.6, "effective_density_of_valence_states_at_300_K_per_cm3": 7.5e+20, "valence_top_at": "Γ", "distance_to_the_next_valence_band_eV": 0.12}, "ground_state": {"method": "r²SCAN+rVV10", "program": "dft", "energy_above_hull_meV_per_atom": 255, "magnetic_order": "none"}, "notes_on_the_results": {"notes": ["Holes, whose edge lies at Γ: 4.37 mₑ along b, 41.9 at 25° from the normal to the bc plane and 69 at 5° from [10−1], with a harmonic mean of 11.2. Their density-of-states mass, with all bands and valleys, is 9.64 mₑ. At the edge's own wavevector, the next band lies 0.29 eV lower. Among the states within 0.1 eV of the edge, that vertical distance falls to about 0.12 eV."], "on_the_method": {"known_error": "We have no test on crystals of molecules or on bands as narrow as its electrons' and holes', whose masses depend strongly on the functional, and whose real carriers often hop as small polarons."}}, "run_times": {"this_property": ["r²SCAN+rVV10 single point with band energies, 4 runs (56 atoms, 24 k-points): from 12 s (bands at 53 k-points) to 88 s (bands at 320 k-points) on 16 vCPUs, summing to 3.9 min.", "BoltzTraP2, band interpolation and Boltzmann transport (56 atoms, 7 bands, 316 irreducible k-points): 3 s on 4 vCPUs (AMD EPYC).", "Together these used 63 vCPU-minutes."]}}